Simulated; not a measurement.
{"formula": "Ca3PaPu2N6", "space_group": "C2/m", "property": "magnetic ground state among collinear orders", "method": {"name": "r²SCAN", "program": "dft", "known_error": "On compounds of Ce, Yb and the actinides in our tests, it told rightly whether a magnet has a net moment or is an antiferromagnet in 29 of 41, and gave moments to 30 of 43 that have no magnetic order."}, "notes": ["The moments are spins alone, and a site's is that within a sphere whose radius is about 0.4 of its atom's shortest bond.", "A label such as N1 counts that element's sites, in the structure's order.", "The values with spin–orbit coupling rest on a further run, with no atom moved and the spins started along c. All the others leave it out. A small change in an actinide's spin doesn't show that the coupling matters little.", "The polarisation is averaged over about 0.1 eV.", "Few compounds of Pa have been made, so a missing competing phase is likelier than usual.", "A partly filled 5f shell has several states in r²SCAN, and a calculation can end in one that is up to 0.1 eV per atom above the lowest, with another gap and another ranking of the magnetic orders. In our tests, r²SCAN's volumes for metals with moments on plutonium ran from 6% too small to 10% too large.", "The moments on plutonium are the spins alone, without the orbital moment, which opposes the spin and is usually as large or larger. The real moments on plutonium, and their order, may be quite different, and in many such metals they vanish. With five 5f electrons plutonium's real moment is about 1 μB at most, and with six it is zero, so a larger spin here doesn't mean a larger real moment.", "r²SCAN can give a metal moments that are too large, or that the real one lacks, and can choose the wrong order."], "caution": "Some of these results are doubtful; see the notes after them.", "structure": {"cell": {"a": 6.13, "b": 10.581, "c": 6.046, "beta": 109.42}, "sites": [["Ca", "2a", 0, 0, 0], ["Ca", "4g", 0, 0.3332, 0], ["Pa", "2d", 0, 0.5, 0.5], ["Pu", "4h", 0, 0.1659, 0.5], ["N", "4i", 0.2559, 0, 0.7221], ["N", "8j", 0.236, 0.3376, 0.7189]], "relaxed_in": "r²SCAN", "starting_structure": "a calculated one from the Alexandria database"}, "values": {"magnetic_order": "ferromagnetic", "kind_of_order_is_decided_in_this_method": false, "net_moment_μB_per_formula_unit": 9.0, "magnetisation_T": 0.57, "site_moments_μB": {"Pa": 0.1, "Pu": 4.0, "N1": -0.07, "N2": -0.08}, "spin_polarisation_at_fermi_level_percent": 100, "whole_band_gap_of_the_insulating_spin_eV": 2.08, "with_spin_orbit": {"sizes_of_spin_moments_μB": {"Pu": 3.81}, "net_spin_moment_μB_per_formula_unit": 8.69}, "without_it_on_the_same_k_points": {"sizes_of_spin_moments_μB": {"Pu": 4.0}, "net_spin_moment_μB_per_formula_unit": 9.0}, "list_of_orders": [{"order": "parallel spins", "energy_meV_per_magnetic_atom": 0}, {"order": "spins opposed in 1/3 of the Pu–Pu pairs at 3.53 Å, half at 6.04 Å and all at 6.06 Å", "energy_meV_per_magnetic_atom": 5.3}, {"order": "spins opposed in none of the Pu–Pu pairs at 3.53 Å, all at 6.04 Å and all at 6.06 Å", "energy_meV_per_magnetic_atom": 5.7}, {"order": "spins opposed in 1/3 of the Pu–Pu pairs at 3.53 Å, all at 6.04 Å and half at 6.06 Å", "energy_meV_per_magnetic_atom": 22}, {"order": "spins opposed in all of the Pu–Pu pairs at 3.53 Å, none at 6.04 Å and all at 6.06 Å", "energy_meV_per_magnetic_atom": 73}]}, "ground_state": {"method": "r²SCAN", "program": "dft", "energy_above_hull_meV_per_atom": 21}, "notes_on_the_results": {"notes": ["By their coarse meshes of k-points, the list's energies can be several meV off.", "The magnetic order is undecided, since the lowest states are too close to rank with confidence. One of them has opposed spins and no net moment, and the values are for another.", "This is the lowest state found from 13 collinear starts. The list's distances and energies, per Pu, are from rougher runs with fewer k-points, on the structure relaxed from parallel spins. With the two compared states relaxed and with the full k-points, the best other state lies 1.4 meV per Pu higher. The list leaves out further states, from +22 up.", "It is a half-metal, with its gap in the minority spin. DFT can miss strong correlation in the 5f bands of protactinium and plutonium, so the real states at the Fermi level may be quite different."]}}